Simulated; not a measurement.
{"formula": "Pb2O(OH)I", "space_group": "C2/m", "property": "orbital make-up of the electronic states", "method": {"name": "r²SCAN+rVV10, with Löwdin's projections of the states", "program": "our DFT code", "known_error": "In our tests on 61 crystals, our DFT code and VASP agreed within 0.05 eV on a centre and 1 point on a share nine times in ten, but another choice of orbitals often changes a share by 10 to 60% of itself, and typically moves a centre by 0.1 eV, or by 0.3 for an early metal's d and 0.7 for a metal's p."}, "notes": ["Our DFT code projects the states on free atoms' orbitals, made orthogonal by Löwdin's method, and our own script averages over energy, so counts and shares are approximate.", "A shell's centre is the mean energy of the middle 80% of its filled states, over all its element's atoms, and its marks are the means around their 10% and 90% points. Its count includes its share of the bonds, so a formally empty shell has one too.", "What a shell has below the lowest energy that is counted, as in the 2s bands of N, O and F, is left out, so its count can be short.", "Energies are from the valence-band top, and states are counted down to −12 eV, or −17 for Pb 6s. A shell may have gaps between its marks, so its centre is a mean and needn't be a level. Weight in a distant band can pull a mark far out, and the centre too.", "The shares of the highest filled and the lowest empty state are means over any states that are degenerate with them. Those within 0.3 eV can differ, since a flatter band nearby can outweigh that state.", "The rest of the states lies in shells that aren't named, such as most elements' outer s, or in no orbital, as between the atoms.", "These states are calculated without spin–orbit coupling, which would split I 5p and Pb 6p.", "The remaining notes are on the crystal's structure and ground state.", "The gap in r²SCAN+rVV10 is typically 20 to 30% too narrow, by our tests.", "With spin–orbit coupling a gap in r²SCAN+rVV10 is usually too narrow, so it needn't be nearer the real one than the gap without."], "caution": "The crystal's structure or ground state is in some doubt; see the notes after the results.", "structure": {"cell": {"a": 15.592, "b": 4.112, "c": 9.867, "beta": 109.09}, "sites": [["Pb", "4i", 0.1657, 0, 0.0479], ["Pb", "4i", 0.176, 0, 0.6501], ["O", "4i", 0.2429, 0, 0.3289], ["O", "4i", 0.2482, 0, 0.8898], ["H", "4i", 0.1839, 0, 0.3429], ["I", "4i", 0.0115, 0, 0.2737]], "relaxed_in": "r²SCAN+rVV10", "starting_structure": "a calculated one from the Materials Project"}, "values": {"filled_shells": {"Pb 6s": {"electrons_per_atom": 1.8, "centre_eV": -6.41, "lower_mark_eV": -8.2, "upper_mark_eV": -1.0}, "Pb 6p": {"electrons_per_atom": 1.1, "centre_eV": -3.07, "lower_mark_eV": -6.6, "upper_mark_eV": -1.4}, "O 2p": {"electrons_per_atom": 4.9, "centre_eV": -3.42, "lower_mark_eV": -7.4, "upper_mark_eV": -1.3}, "H 1s": {"electrons_per_atom": 0.3, "centre_eV": -6.68, "lower_mark_eV": -8.8, "upper_mark_eV": -4.2}, "I 5p": {"electrons_per_atom": 5.4, "centre_eV": -1.3, "lower_mark_eV": -2.8, "upper_mark_eV": -0.3}}, "shares_within_0.3_eV_of_the_valence_band_top_percent": {"I 5p": 76, "O 2p": 13, "Pb 6s": 9, "Pb 6p": 2, "the rest": 1}, "shares_within_0.3_eV_of_the_conduction_band_bottom_percent": {"Pb 6p": 77, "O 2p": 4, "I 5p": 3, "H 1s": 2, "Pb 6s": 2, "the rest": 13}, "shares_of_the_highest_filled_state_percent": {"I 5p": 99}, "shares_of_the_lowest_empty_state_percent": {"Pb 6p": 83, "Pb 6s": 3, "I 5p": 2, "O 2p": 2, "H 1s": 1, "the rest": 9}}, "ground_state": {"method": "r²SCAN+rVV10", "program": "our DFT code", "energy_above_hull_meV_per_atom": 116, "magnetic_order": "none"}, "notes_on_the_results": {"notes": ["The remaining notes are on the crystal's structure and ground state.", "Started from a learned potential's guess instead, DFT relaxes the crystal into another form, with space group C2/m and 25.16 Å³ per atom, which is 6 meV per atom lower, and which the energy above the hull doesn't count."]}, "run_times": {"this_property": ["Our DFT code, r²SCAN+rVV10 single point with density of states (12 atoms, 147 k-points, 1,176-point k-mesh for the density of states): 42 s on 16 vCPUs (AMD EPYC)."]}}